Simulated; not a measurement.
{"formula": "BiSF", "space_group": "Pnma", "property": "Seebeck coefficient against doping and temperature", "of": {"carriers": "holes"}, "method": {"name": "Boltzmann equation at a constant relaxation time, on HSE06's bands with spin–orbit coupling, as our own script fitted them to its levels and r²SCAN's", "program": "The DFT code and BoltzTraP2 26.3.1", "known_error": "In our only tests with gaps over 1 eV in r²SCAN, on three oxides and TiCoSb, whose gaps reach 2.2 eV, it fell short of all 14 measured coefficients, typically by a third. Our checks add no k-points between the lines that a note describes, so a value can occasionally be off by several times what they show, above all where many bands cross near an edge, as in a supercell."}, "notes": ["Each mass is that of one parabolic band with as many holes and the same conductivity or Seebeck coefficient.", "The values without an axis are for grains of all orientations side by side.", "While one sign of carrier conducts, the coefficient depends on how the relaxation time changes with energy, and not on its length. The second set of values has scattering in proportion to the density of states, which in doped crystals missed measurements by more, nearly always falling short, and sometimes had the wrong sign.", "Doping only moves the Fermi level in the static crystal's bands, which is crude at 10²¹ per cm³. Phonon drag and polarons are left out, and whether the crystal can be so doped or so heated isn't calculated.", "The remaining notes are on the crystal's structure and ground state.", "Without spin–orbit coupling, the gap in r²SCAN+rVV10 of a compound of Pb, Bi or Po can be far wider than the real one, as it is in PbTe and Bi₂Te₃.", "With spin–orbit coupling a gap in r²SCAN+rVV10 is usually too narrow, so it needn't be nearer the real one than the gap without."], "caution": "Some of these results are doubtful; see the notes after them.", "values": {"net_doping_per_cm3": [1e+18, 1e+19, 1e+20, 1e+21], "seebeck_coefficient_microvolt_per_K": {"300 K": [689, 491, 298, 126], "600 K": [774, 576, 378, 186], "900 K": [812, 613, 415, 219]}, "seebeck_coefficient_with_scattering_by_density_of_states_microvolt_per_K": {"300 K": [600, 402, 214, 77], "600 K": [731, 532, 337, 166], "900 K": [794, 596, 399, 212]}, "seebeck_coefficient_by_axis_microvolt_per_K": {"a": {"300 K": [679, 481, 288, 119], "600 K": [768, 570, 372, 182], "900 K": [810, 611, 413, 218]}, "b": {"300 K": [690, 492, 298, 127], "600 K": [777, 579, 381, 190], "900 K": [817, 618, 420, 225]}, "c": {"300 K": [698, 500, 306, 131], "600 K": [777, 579, 381, 187], "900 K": [809, 610, 412, 214]}}, "conductivity_over_relaxation_time_1e18_per_ohm_m_s": {"300 K": [0.027, 0.27, 2.6, 21], "600 K": [0.019, 0.19, 1.9, 17], "900 K": [0.016, 0.16, 1.6, 15]}, "conductivity_over_relaxation_time_by_axis_1e18_per_ohm_m_s": {"a": {"300 K": [0.026, 0.26, 2.5, 20], "600 K": [0.018, 0.18, 1.7, 15], "900 K": [0.014, 0.14, 1.4, 13]}, "b": {"300 K": [0.026, 0.26, 2.5, 21], "600 K": [0.019, 0.19, 1.9, 17], "900 K": [0.016, 0.16, 1.6, 15]}, "c": {"300 K": [0.028, 0.28, 2.7, 23], "600 K": [0.021, 0.21, 2.0, 19], "900 K": [0.017, 0.17, 1.7, 16]}}, "fermi_level_below_the_valence_band_top_eV": {"300 K": [-0.14, -0.08, -0.02, 0.06], "600 K": [-0.35, -0.23, -0.11, 0.03], "900 K": [-0.57, -0.39, -0.21, -0.02]}, "conductivity_mass_in_electron_masses": {"300 K": [1.1, 1.1, 1.1, 1.3], "600 K": [1.5, 1.5, 1.5, 1.7], "900 K": [1.8, 1.8, 1.8, 1.9]}, "seebeck_mass_in_electron_masses": {"300 K": [4.6, 4.6, 4.6, 4.8], "600 K": [4.4, 4.4, 4.4, 4.3], "900 K": [3.9, 3.9, 3.9, 3.8]}, "highest_power_factor_over_relaxation_time_1e10_W_per_m_K2_s": {"300 K": 35, "600 K": 59, "900 K": 71}, "doping_at_that_power_factor_per_cm3": {"300 K": 6e+20, "600 K": 1e+21, "900 K": 1e+21}, "seebeck_coefficient_at_that_power_factor_microvolt_per_K": {"300 K": 160, "600 K": 186, "900 K": 219}, "gap_of_these_bands_eV": 2.18}, "structure": {"cell": {"a": 6.697, "b": 3.915, "c": 8.539}, "sites": [["Bi", "4c", 0.244, 0.25, 0.0888], ["S", "4c", 0.0314, 0.25, 0.8259], ["F", "4c", 0.1333, 0.25, 0.4541]], "relaxed_in": "r²SCAN+rVV10", "starting_structure": "a calculated one from the Alexandria database"}, "ground_state": {"method": "r²SCAN+rVV10", "program": "dft", "energy_above_hull_meV_per_atom": 3, "magnetic_order": "none"}, "notes_on_the_results": {"notes": ["The bands are r²SCAN's, corrected by a fit to HSE06's own levels at 42 k-points. Near the edges the fit misses a point that is left out of it by about 3 meV, on average.", "The bands have a gap of 2.18 eV, against a gap of 1.76 eV in r²SCAN with spin–orbit coupling.", "Within 0.3 eV of their top, the valence bands have maxima at a point near k = (0.35, 0.24, 0) (4 valleys), at a point near k = (0.27, 0, 0.4) (4 valleys, 0.03 eV lower) and at Γ (one valley, 0.06 eV lower). Here k is in the reciprocal axes of the conventional cell. Valleys with a barrier of under 15 meV between them count as one. Where two bands cross, the interpolation can make the crossing look like a valley.", "The sums count the calculated bands' states within 1.2 eV of the band edges, with BoltzTraP2's limit on the Fermi function's argument (fd._FD_XMAX) set to 60. For the second set, our script finds the mean squared velocity at each energy in bins of 0.005 meV, on up to eight randomly shifted k-meshes.", "BoltzTraP2 interpolated the bands from 1,167 k-points that symmetry leaves distinct, and misses further points near the edges by about 1 meV. The crystal's lattice planes lie up to 8.5 Å apart, so each k-point near a band edge was put on a line of 12 across the zone, at right angles to those planes. As a check, the sums were repeated with lines of half as many, and with a Fourier series that is smoother from one line to the next, each time with other random shifts. That changes the given tables of Seebeck coefficients and conductivities by 2% or less, with a coefficient's size taken as at least 86 μV/K and at most 500.", "The highest power factor is sought among the dopings of 10¹⁷ to 10²¹ per cm³ that give the coefficient the carriers' own sign, and leave the Fermi level within 0.5 eV of the gap. At 600 and 900 K it is still rising at one of those limits."]}, "run_times": {"this_property": ["r²SCAN single point, 2 runs (12 atoms): 11 s (54 k-points) and 13 s (168 k-points) on 4 vCPUs (AMD EPYC).", "r²SCAN single point with band energies (12 atoms, 54 k-points, bands at 86 k-points): 9 s on 16 vCPUs (AMD EPYC).", "r²SCAN single point with band energies, 2 runs (12 atoms, 54 k-points): 7 s (bands at 10 k-points) and 16 s (bands at 44 k-points) on 4 vCPUs (AMD EPYC).", "r²SCAN+SOC single point with band energies, 10 runs (12 atoms, 54 k-points): from 10 s (bands at 12 k-points) to 60 s (bands at 99 k-points) on 16 vCPUs (Intel Xeon), summing to 5.0 min.", "Gaussian-process model of a hybrid's correction to the bands, 3 runs: 2 s each on 4 vCPUs (AMD EPYC), summing to 6 s.", "HSE06+SOC single point with band energies, 2 runs (12 atoms, 30 k-points, light settings): 3.4 min (bands at 12 k-points) and 4.4 min (bands at 18 k-points) on 16 vCPUs (Intel Xeon).", "r²SCAN+SOC single point with band energies, 6 runs (12 atoms, 54 k-points): from 32 s (bands at 114 k-points) to 41 s (bands at 115 k-points) on 16 vCPUs (Intel Xeon), summing to 3.6 min.", "BoltzTraP2, band interpolation and Boltzmann transport, 3 runs (12 atoms, 9 bands): from 27 s to 47 s (both of those: 1,167 irreducible k-points) on 4 vCPUs (AMD EPYC), summing to 2.0 min.", "BoltzTraP2, band interpolation and search for valleys (12 atoms, 9 bands, 486 irreducible k-points): 16 s on 4 vCPUs (AMD EPYC).", "Together these used 4.6 vCPU-hours."]}}